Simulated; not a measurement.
{"formula": "Na2SrPaF8", "space_group": "I-4m2", "property": "Bader charges", "method": {"name": "r²SCAN, with Bader's analysis of the density", "program": "our DFT code", "known_error": "In our tests on over 100 crystals, our DFT code's and VASP's mean charges of an element differed by 0.01 e in the median, and by about 0.3 e at most, in perchlorates, where our DFT code's match a calculation with all the electrons."}, "notes": ["A Bader charge is not an oxidation state: in a salt it's usually smaller, and in an alloy it also counts how the atoms share the space.", "Our own script averages the atoms' charges, and gives any maximum of the density on a bond between two like atoms of a non-metal or metalloid to those atoms.", "The values leave out spin–orbit coupling.", "The remaining notes are on the crystal's structure and ground state.", "Few compounds of Pa have been made, so a missing competing phase is likelier than usual.", "A partly filled 5f shell has several states in r²SCAN, and a calculation can end in one that is up to 0.1 eV per atom above the lowest, with another gap and another ranking of the magnetic orders.", "r²SCAN puts the filled 5f levels of protactinium too high and the empty ones too low, so the real gap may be much wider than r²SCAN's, as it was by 1.5 to 2 eV in our tests of three dioxides.", "With spin–orbit coupling a gap in r²SCAN is usually too narrow, so it needn't be nearer the real one than the gap without.", "r²SCAN can choose the wrong magnetic order, or give one to a crystal that really has none."], "caution": "The crystal's structure or ground state is in some doubt; see the notes after the results.", "values": {"mean_charges_e": {"Na": 0.92, "Sr": 1.72, "Pa": 2.93, "F": -0.81}, "mean_basin_volumes_Å3": {"Na": 8.5, "Sr": 15.9, "Pa": 16.6, "F": 15.5}}, "structure": {"cell": {"a": 5.583, "c": 11.237}, "sites": [["Na", "2a", 0, 0, 0], ["Na", "2c", 0, 0.5, 0.25], ["Sr", "2b", 0, 0, 0.5], ["Pa", "2d", 0, 0.5, 0.75], ["F", "16j", 0.2379, 0.2599, 0.8689]], "relaxed_in": "r²SCAN", "starting_structure": "a calculated one from the Alexandria database"}, "ground_state": {"method": "r²SCAN", "program": "our DFT code", "energy_above_hull_meV_per_atom": 19, "magnetic_order": "ferromagnetic", "kind_of_order_is_decided_in_this_method": false}, "notes_on_the_results": {"notes": ["The remaining notes are on the crystal's structure and ground state.", "The ground state's moments on protactinium are the spins alone, without the orbital moments that spin–orbit coupling brings. The real moments on protactinium, and their order, may be quite different, or they may vanish.", "The magnetic order is undecided, since the lowest states are too close to rank with confidence."]}, "run_times": {"this_property": ["Our DFT code, r²SCAN single point with Bader charges (12 atoms, 256 k-points, spin-polarised): 52 s on 4 vCPUs (Intel Xeon)."]}}